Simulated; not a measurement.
{"formula": "BaAg2SiSe2S2", "space_group": "C2", "property": "orbital make-up of the electronic states", "method": {"name": "r²SCAN+rVV10, with Löwdin's projections of the states", "program": "our DFT code", "known_error": "In our tests on 61 crystals, our DFT code and VASP agreed within 0.05 eV on a centre and 1 point on a share nine times in ten, but another choice of orbitals often changes a share by 10 to 60% of itself, and typically moves a centre by 0.1 eV, or by 0.3 for an early metal's d and 0.7 for a metal's p."}, "notes": ["Our DFT code projects the states on free atoms' orbitals, made orthogonal by Löwdin's method, and our own script averages over energy, so counts and shares are approximate.", "A shell's centre is the mean energy of the middle 80% of its filled states, over all its element's atoms, and its marks are the means around their 10% and 90% points. Its count includes its share of the bonds, so a formally empty shell has one too.", "Energies are from the valence-band top, and states are counted down to −12 eV, or −17 for Ba 5p, Si 3p, Se 4p and S 3p. A shell may have gaps between its marks, so its centre is a mean and needn't be a level. Weight in a distant band can pull a mark far out, and the centre too.", "The shares of the highest filled and the lowest empty state are means over any states that are degenerate with them. Those within 0.3 eV can differ, since a flatter band nearby can outweigh that state.", "The empty d shell of Ba is projected on for the shares, and not for the counts.", "The d shell of Ba is wide enough to take in part of the neighbours' states, so its weight in the filled states can be too high.", "These states are calculated without spin–orbit coupling, which would split Ba 5p and Se 4p.", "The remaining notes are on the crystal's structure and ground state.", "r²SCAN+rVV10 puts Cu's and Ag's filled d levels too high, so such a compound's gap is typically 0.6 to 1.1 eV too narrow, and can close."], "caution": "Some of these results are doubtful; see the notes after them.", "values": {"filled_shells": {"Ag 4d": {"electrons_per_atom": 9.8, "centre_eV": -4.27, "lower_mark_eV": -5.4, "upper_mark_eV": -2.7}, "Ba 5p": {"electrons_per_atom": 6.0, "centre_eV": -13.56, "lower_mark_eV": -14.3, "upper_mark_eV": -13.0}, "Si 3p": {"electrons_per_atom": 2.2, "centre_eV": null, "lower_mark_eV": null, "upper_mark_eV": -3.5}, "Se 4p": {"electrons_per_atom": 4.9, "centre_eV": -3.52, "lower_mark_eV": -6.3, "upper_mark_eV": -1.6}, "S 3p": {"electrons_per_atom": 4.9, "centre_eV": -3.83, "lower_mark_eV": -6.5, "upper_mark_eV": -1.8}}, "shares_within_0.3_eV_of_the_valence_band_top_percent": {"S 3p": 37, "Se 4p": 32, "Ag 4d": 25, "Si 3p": 1, "the rest": 5}, "shares_within_0.3_eV_of_the_conduction_band_bottom_percent": {"Se 4p": 7, "S 3p": 6, "Ba 5d": 4, "Ag 4d": 4, "the rest": 78}, "shares_of_the_highest_filled_state_percent": {"S 3p": 39, "Se 4p": 32, "Ag 4d": 26, "the rest": 3}, "shares_of_the_lowest_empty_state_percent": {"Se 4p": 5, "Ag 4d": 4, "S 3p": 4, "Ba 5d": 3, "the rest": 85}}, "structure": {"cell": {"a": 9.661, "b": 8.041, "c": 6.851, "beta": 133.25}, "sites": [["Ag", "2a", 0, 0, 0], ["Ag", "2a", 0, 0.3857, 0], ["Ba", "2b", 0, 0.6792, 0.5], ["Si", "2b", 0, 0.1685, 0.5], ["Se", "4c", 0.1927, 0.3303, 0.8757], ["S", "4c", 0.18, 0.0226, 0.4933]], "relaxed_in": "r²SCAN+rVV10", "starting_structure": "a calculated one from the Open Quantum Materials Database"}, "ground_state": {"method": "r²SCAN+rVV10", "program": "our DFT code", "energy_above_hull_meV_per_atom": 12, "magnetic_order": "none"}, "notes_on_the_results": {"notes": ["Part of Si 3p lies far down, among the s bands, which pull its lower mark down to −14.1 eV, and can pull its centre too, which comes out at −7.73 eV, so neither is given as a value.", "The highest energy at which Ba 5p holds most of the states is −12.88 eV, and the next band begins 4.55 eV above that.", "The rest of the states lies in shells that aren't named, such as most elements' outer s, or in no orbital, as between the atoms. At the conduction-band bottom it is so large that the named shells are a poor description. Most metals' empty p shells aren't projected on, so their neighbours' counts and shares take in part of that weight."]}, "run_times": {"this_property": ["Our DFT code, r²SCAN+rVV10 single point with density of states, 2 runs (8 atoms, 5×5×5 k-mesh, 11×11×11 k-mesh for the density of states): 40 to 47 s each on 16 vCPUs (AMD EPYC).", "Of these, the runs added for the analysis of the shells (methods run: r²SCAN+rVV10) used 13 vCPU-minutes.", "Of these, the runs added for the analysis of the band edges (methods run: r²SCAN+rVV10) used 11 vCPU-minutes.", "A calculation may also rest on runs that weren't added for it."]}}